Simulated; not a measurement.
{"series": "insertion in a surface bond, as the face changes (reaction: GeH₂(g) + H* → GeH₃*; crystal: Si; cover of the other sites: H)", "what_changes": "the face", "about": "These values are gathered from the members' own records, and the series may have further members that aren't given here. A pair of members is compared in the methods that have both. The methods disagree on it if two put it in opposite orders, each by more than any stated margin, and it's otherwise too close to tell if one is within that margin. Signs are counted likewise. A percentage is null where the mean size is within the margin. Agreement between methods doesn't show that they're right.", "quantities": [{"quantity": "the barrier from the lowest earlier minimum on the surface to the saddle, in eV", "methods_and_checks": [{"for": ["(001)-2×1 with rebonded SB steps, at a surface Si atom that is rebonded to a step", "(001)-2×1, at a surface Si atom", "(110), at a surface Si atom"], "about": "Plane-wave PAW DFT on slabs in the DFT code, with no zero-point terms. A learned potential proposed the structures, r²SCAN+rVV10 converged them, and any other method is a single point on those. This sort of step hasn't been checked against measurements. Where 17 of our saddles' energies from the gas were set against experiments, mostly for small molecules on silicon and metals, r²SCAN+rVV10 was off by 0.38 eV on average (70% of their mean size), and too low in 16. On the same structures the error was 0.30 eV (55%) in rev-vdW-DF2, 0.28 eV (51%) in RPBE. RPBE has no dispersion term, so can put a state that dispersion binds, as it does a large adsorbed molecule, far too high. The methods' agreement is therefore also counted without it. A value “on a cluster” is a hybrid's on the slab, corrected to the named method on a cluster that is cut from it, and so isn't independent of that hybrid's."}, {"for": ["(001)-2×1 with unrebonded SB steps, at a surface Si atom at a step's edge"], "about": "Plane-wave PAW DFT on slabs in the DFT code, with no zero-point terms. A learned potential proposed the structures, r²SCAN+rVV10 converged them, and any other method is a single point on those. This sort of step hasn't been checked against measurements. Where 17 of our saddles' energies from the gas were set against experiments, mostly for small molecules on silicon and metals, r²SCAN+rVV10 was off by 0.38 eV on average (70% of their mean size), and too low in 16. On the same structures the error was 0.30 eV (55%) in rev-vdW-DF2, 0.28 eV (51%) in RPBE. RPBE has no dispersion term, so can put a state that dispersion binds, as it does a large adsorbed molecule, far too high. The methods' agreement is therefore also counted without it."}], "members": [{"member": "(001)-2×1 with rebonded SB steps, at a surface Si atom that is rebonded to a step", "r²SCAN+rVV10": 0.22, "CCSD(T) on a cluster": 0.35, "HSE06-D3(BJ)": 0.3, "rev-vdW-DF2": 0.3, "RPBE": 0.09, "ωB97M-V": 0.45}, {"member": "(001)-2×1 with unrebonded SB steps, at a surface Si atom at a step's edge", "r²SCAN+rVV10": 0.22, "HSE06-D3(BJ)": 0.32, "rev-vdW-DF2": 0.31, "RPBE": 0.32, "ωB97M-V": 0.35}, {"member": "(001)-2×1, at a surface Si atom", "r²SCAN+rVV10": 0.18, "CCSD(T) on a cluster": 0.34, "HSE06-D3(BJ)": 0.29, "rev-vdW-DF2": 0.24, "RPBE": 0.04, "ωB97M-V": 0.45}, {"member": "(110), at a surface Si atom", "r²SCAN+rVV10": 0.16, "CCSD(T) on a cluster": 0.23, "HSE06-D3(BJ)": 0.21, "rev-vdW-DF2": 0.25, "RPBE": 0.26, "ωB97M-V": 0.29}], "agreement": {"margin": 0.03, "all methods but CCSD(T) on a cluster and RPBE": {"on_each_member's_sign": {"agree": 4, "disagree": 0}, "on_each_pair's_order": {"agree": 2, "disagree": 1, "too_close_to_tell": 3}}, "all methods": {"on_each_member's_sign": {"agree": 4, "disagree": 0}, "on_each_pair's_order": {"agree": 1, "disagree": 4, "too_close_to_tell": 1}}, "HSE06-D3(BJ) against r²SCAN+rVV10": {"on_each_member's_sign": {"agree": 4, "disagree": 0}, "on_each_pair's_order": {"agree": 2, "disagree": 0, "too_close_to_tell": 4}, "mean_difference": 0.085, "mean_absolute_difference_as_percent_of_the_mean_size": 43.6, "mean_absolute_difference_in_changes_between_members_as_percent_of_their_mean_size": 90.9}, "rev-vdW-DF2 against r²SCAN+rVV10": {"on_each_member's_sign": {"agree": 4, "disagree": 0}, "on_each_pair's_order": {"agree": 4, "disagree": 0, "too_close_to_tell": 2}, "mean_difference": 0.08, "mean_absolute_difference_as_percent_of_the_mean_size": 41.0, "mean_absolute_difference_in_changes_between_members_as_percent_of_their_mean_size": 45.5}, "ωB97M-V against r²SCAN+rVV10": {"on_each_member's_sign": {"agree": 4, "disagree": 0}, "on_each_pair's_order": {"agree": 2, "disagree": 1, "too_close_to_tell": 3}, "mean_difference": 0.19, "mean_absolute_difference_as_percent_of_the_mean_size": 97.4, "mean_absolute_difference_in_changes_between_members_as_percent_of_their_mean_size": 236.4}, "RPBE against r²SCAN+rVV10": {"on_each_member's_sign": {"agree": 4, "disagree": 0}, "on_each_pair's_order": {"agree": 3, "disagree": 1, "too_close_to_tell": 2}, "mean_difference": -0.0175, "mean_absolute_difference_as_percent_of_the_mean_size": 60.3, "mean_absolute_difference_in_changes_between_members_as_percent_of_their_mean_size": 431.8}, "CCSD(T) on a cluster against r²SCAN+rVV10": {"on_each_member's_sign": {"agree": 3, "disagree": 0}, "on_each_pair's_order": {"agree": 1, "disagree": 0, "too_close_to_tell": 2}, "mean_difference": 0.12, "mean_absolute_difference_as_percent_of_the_mean_size": 64.3, "mean_absolute_difference_in_changes_between_members_as_percent_of_their_mean_size": 150.0}}}, {"quantity": "the largest rise on the whole way from the reactants to the products, any desorption included, in eV", "methods_and_checks": [{"for": ["(001)-2×1 with rebonded SB steps, at a surface Si atom that is rebonded to a step", "(001)-2×1, at a surface Si atom", "(110), at a surface Si atom"], "about": "Plane-wave PAW DFT on slabs in the DFT code, with no zero-point terms. A learned potential proposed the structures, r²SCAN+rVV10 converged them, and any other method is a single point on those. This sort of step hasn't been checked against measurements. Where 17 of our saddles' energies from the gas were set against experiments, mostly for small molecules on silicon and metals, r²SCAN+rVV10 was off by 0.38 eV on average (70% of their mean size), and too low in 16. On the same structures the error was 0.30 eV (55%) in rev-vdW-DF2, 0.28 eV (51%) in RPBE. RPBE has no dispersion term, so can put a state that dispersion binds, as it does a large adsorbed molecule, far too high. The methods' agreement is therefore also counted without it. A value “on a cluster” is a hybrid's on the slab, corrected to the named method on a cluster that is cut from it, and so isn't independent of that hybrid's."}, {"for": ["(001)-2×1 with unrebonded SB steps, at a surface Si atom at a step's edge"], "about": "Plane-wave PAW DFT on slabs in the DFT code, with no zero-point terms. A learned potential proposed the structures, r²SCAN+rVV10 converged them, and any other method is a single point on those. This sort of step hasn't been checked against measurements. Where 17 of our saddles' energies from the gas were set against experiments, mostly for small molecules on silicon and metals, r²SCAN+rVV10 was off by 0.38 eV on average (70% of their mean size), and too low in 16. On the same structures the error was 0.30 eV (55%) in rev-vdW-DF2, 0.28 eV (51%) in RPBE. RPBE has no dispersion term, so can put a state that dispersion binds, as it does a large adsorbed molecule, far too high. The methods' agreement is therefore also counted without it."}], "members": [{"member": "(001)-2×1 with rebonded SB steps, at a surface Si atom that is rebonded to a step", "r²SCAN+rVV10": 0.22, "CCSD(T) on a cluster": 0.35, "HSE06-D3(BJ)": 0.3, "rev-vdW-DF2": 0.3, "RPBE": 0.09, "ωB97M-V": 0.45}, {"member": "(001)-2×1 with unrebonded SB steps, at a surface Si atom at a step's edge", "r²SCAN+rVV10": 0.22, "HSE06-D3(BJ)": 0.32, "rev-vdW-DF2": 0.31, "RPBE": 0.32, "ωB97M-V": 0.35}, {"member": "(001)-2×1, at a surface Si atom", "r²SCAN+rVV10": 0.18, "CCSD(T) on a cluster": 0.34, "HSE06-D3(BJ)": 0.29, "rev-vdW-DF2": 0.24, "RPBE": 0.04, "ωB97M-V": 0.45}, {"member": "(110), at a surface Si atom", "r²SCAN+rVV10": 0.16, "CCSD(T) on a cluster": 0.23, "HSE06-D3(BJ)": 0.21, "rev-vdW-DF2": 0.25, "RPBE": 0.26, "ωB97M-V": 0.29}], "agreement": {"margin": 0.03, "all methods but CCSD(T) on a cluster and RPBE": {"on_each_member's_sign": {"agree": 4, "disagree": 0}, "on_each_pair's_order": {"agree": 2, "disagree": 1, "too_close_to_tell": 3}}, "all methods": {"on_each_member's_sign": {"agree": 4, "disagree": 0}, "on_each_pair's_order": {"agree": 1, "disagree": 4, "too_close_to_tell": 1}}, "HSE06-D3(BJ) against r²SCAN+rVV10": {"on_each_member's_sign": {"agree": 4, "disagree": 0}, "on_each_pair's_order": {"agree": 2, "disagree": 0, "too_close_to_tell": 4}, "mean_difference": 0.085, "mean_absolute_difference_as_percent_of_the_mean_size": 43.6, "mean_absolute_difference_in_changes_between_members_as_percent_of_their_mean_size": 90.9}, "rev-vdW-DF2 against r²SCAN+rVV10": {"on_each_member's_sign": {"agree": 4, "disagree": 0}, "on_each_pair's_order": {"agree": 4, "disagree": 0, "too_close_to_tell": 2}, "mean_difference": 0.08, "mean_absolute_difference_as_percent_of_the_mean_size": 41.0, "mean_absolute_difference_in_changes_between_members_as_percent_of_their_mean_size": 45.5}, "ωB97M-V against r²SCAN+rVV10": {"on_each_member's_sign": {"agree": 4, "disagree": 0}, "on_each_pair's_order": {"agree": 2, "disagree": 1, "too_close_to_tell": 3}, "mean_difference": 0.19, "mean_absolute_difference_as_percent_of_the_mean_size": 97.4, "mean_absolute_difference_in_changes_between_members_as_percent_of_their_mean_size": 236.4}, "RPBE against r²SCAN+rVV10": {"on_each_member's_sign": {"agree": 4, "disagree": 0}, "on_each_pair's_order": {"agree": 3, "disagree": 1, "too_close_to_tell": 2}, "mean_difference": -0.0175, "mean_absolute_difference_as_percent_of_the_mean_size": 60.3, "mean_absolute_difference_in_changes_between_members_as_percent_of_their_mean_size": 431.8}, "CCSD(T) on a cluster against r²SCAN+rVV10": {"on_each_member's_sign": {"agree": 3, "disagree": 0}, "on_each_pair's_order": {"agree": 1, "disagree": 0, "too_close_to_tell": 2}, "mean_difference": 0.12, "mean_absolute_difference_as_percent_of_the_mean_size": 64.3, "mean_absolute_difference_in_changes_between_members_as_percent_of_their_mean_size": 150.0}}}, {"quantity": "the saddle's energy from the gas, in eV", "methods_and_checks": [{"for": ["(001)-2×1 with rebonded SB steps, at a surface Si atom that is rebonded to a step", "(001)-2×1, at a surface Si atom", "(110), at a surface Si atom"], "about": "Plane-wave PAW DFT on slabs in the DFT code, with no zero-point terms. A learned potential proposed the structures, r²SCAN+rVV10 converged them, and any other method is a single point on those. This sort of step hasn't been checked against measurements. Where 17 of our saddles' energies from the gas were set against experiments, mostly for small molecules on silicon and metals, r²SCAN+rVV10 was off by 0.38 eV on average (70% of their mean size), and too low in 16. On the same structures the error was 0.30 eV (55%) in rev-vdW-DF2, 0.28 eV (51%) in RPBE. RPBE has no dispersion term, so can put a state that dispersion binds, as it does a large adsorbed molecule, far too high. The methods' agreement is therefore also counted without it. A value “on a cluster” is a hybrid's on the slab, corrected to the named method on a cluster that is cut from it, and so isn't independent of that hybrid's."}, {"for": ["(001)-2×1 with unrebonded SB steps, at a surface Si atom at a step's edge"], "about": "Plane-wave PAW DFT on slabs in the DFT code, with no zero-point terms. A learned potential proposed the structures, r²SCAN+rVV10 converged them, and any other method is a single point on those. This sort of step hasn't been checked against measurements. Where 17 of our saddles' energies from the gas were set against experiments, mostly for small molecules on silicon and metals, r²SCAN+rVV10 was off by 0.38 eV on average (70% of their mean size), and too low in 16. On the same structures the error was 0.30 eV (55%) in rev-vdW-DF2, 0.28 eV (51%) in RPBE. RPBE has no dispersion term, so can put a state that dispersion binds, as it does a large adsorbed molecule, far too high. The methods' agreement is therefore also counted without it."}], "members": [{"member": "(001)-2×1 with rebonded SB steps, at a surface Si atom that is rebonded to a step", "r²SCAN+rVV10": -0.83, "CCSD(T) on a cluster": -0.52, "HSE06-D3(BJ)": -0.81, "rev-vdW-DF2": -0.67, "RPBE": -0.29, "ωB97M-V": -0.44}, {"member": "(001)-2×1 with unrebonded SB steps, at a surface Si atom at a step's edge", "r²SCAN+rVV10": -0.75, "HSE06-D3(BJ)": -0.77, "rev-vdW-DF2": -0.55, "RPBE": 0.03, "ωB97M-V": -0.41}, {"member": "(001)-2×1, at a surface Si atom", "r²SCAN+rVV10": -0.85, "CCSD(T) on a cluster": -0.54, "HSE06-D3(BJ)": -0.82, "rev-vdW-DF2": -0.71, "RPBE": -0.29, "ωB97M-V": -0.43}, {"member": "(110), at a surface Si atom", "r²SCAN+rVV10": -0.76, "CCSD(T) on a cluster": -0.46, "HSE06-D3(BJ)": -0.75, "rev-vdW-DF2": -0.57, "RPBE": -0.1, "ωB97M-V": -0.38}], "agreement": {"margin": 0.03, "all methods but CCSD(T) on a cluster and RPBE": {"on_each_member's_sign": {"agree": 4, "disagree": 0}, "on_each_pair's_order": {"agree": 2, "disagree": 0, "too_close_to_tell": 4}}, "all methods": {"on_each_member's_sign": {"agree": 3, "disagree": 0, "too_close_to_tell": 1}, "on_each_pair's_order": {"agree": 2, "disagree": 0, "too_close_to_tell": 4}}, "HSE06-D3(BJ) against r²SCAN+rVV10": {"on_each_member's_sign": {"agree": 4, "disagree": 0}, "on_each_pair's_order": {"agree": 4, "disagree": 0, "too_close_to_tell": 2}, "mean_difference": 0.01, "mean_absolute_difference_as_percent_of_the_mean_size": 2.5, "mean_absolute_difference_in_changes_between_members_as_percent_of_their_mean_size": 43.2}, "rev-vdW-DF2 against r²SCAN+rVV10": {"on_each_member's_sign": {"agree": 4, "disagree": 0}, "on_each_pair's_order": {"agree": 4, "disagree": 0, "too_close_to_tell": 2}, "mean_difference": 0.172, "mean_absolute_difference_as_percent_of_the_mean_size": 21.6, "mean_absolute_difference_in_changes_between_members_as_percent_of_their_mean_size": 56.8}, "ωB97M-V against r²SCAN+rVV10": {"on_each_member's_sign": {"agree": 4, "disagree": 0}, "on_each_pair's_order": {"agree": 2, "disagree": 0, "too_close_to_tell": 4}, "mean_difference": 0.383, "mean_absolute_difference_as_percent_of_the_mean_size": 48.0, "mean_absolute_difference_in_changes_between_members_as_percent_of_their_mean_size": 67.6}, "RPBE against r²SCAN+rVV10": {"on_each_member's_sign": {"agree": 3, "disagree": 0, "too_close_to_tell": 1}, "on_each_pair's_order": {"agree": 4, "disagree": 0, "too_close_to_tell": 2}, "mean_difference": 0.635, "mean_absolute_difference_as_percent_of_the_mean_size": 79.6, "mean_absolute_difference_in_changes_between_members_as_percent_of_their_mean_size": 221.6}, "CCSD(T) on a cluster against r²SCAN+rVV10": {"on_each_member's_sign": {"agree": 3, "disagree": 0}, "on_each_pair's_order": {"agree": 2, "disagree": 0, "too_close_to_tell": 1}, "mean_difference": 0.307, "mean_absolute_difference_as_percent_of_the_mean_size": 37.7, "mean_absolute_difference_in_changes_between_members_as_percent_of_their_mean_size": 11.1}}}, {"quantity": "the adsorption energy, in eV", "methods_and_checks": [{"for": ["(001)-2×1 with rebonded SB steps, at a surface Si atom that is rebonded to a step", "(001)-2×1, at a surface Si atom", "(110), at a surface Si atom"], "about": "Plane-wave PAW DFT on slabs in the DFT code, with no zero-point terms. A learned potential proposed the structures, r²SCAN+rVV10 converged them, and any other method is a single point on those. This sort of step hasn't been checked against measurements. Where 17 of our saddles' energies from the gas were set against experiments, mostly for small molecules on silicon and metals, r²SCAN+rVV10 was off by 0.38 eV on average (70% of their mean size), and too low in 16. On the same structures the error was 0.30 eV (55%) in rev-vdW-DF2, 0.28 eV (51%) in RPBE. RPBE has no dispersion term, so can put a state that dispersion binds, as it does a large adsorbed molecule, far too high. The methods' agreement is therefore also counted without it. A value “on a cluster” is a hybrid's on the slab, corrected to the named method on a cluster that is cut from it, and so isn't independent of that hybrid's."}, {"for": ["(001)-2×1 with unrebonded SB steps, at a surface Si atom at a step's edge"], "about": "Plane-wave PAW DFT on slabs in the DFT code, with no zero-point terms. A learned potential proposed the structures, r²SCAN+rVV10 converged them, and any other method is a single point on those. This sort of step hasn't been checked against measurements. Where 17 of our saddles' energies from the gas were set against experiments, mostly for small molecules on silicon and metals, r²SCAN+rVV10 was off by 0.38 eV on average (70% of their mean size), and too low in 16. On the same structures the error was 0.30 eV (55%) in rev-vdW-DF2, 0.28 eV (51%) in RPBE. RPBE has no dispersion term, so can put a state that dispersion binds, as it does a large adsorbed molecule, far too high. The methods' agreement is therefore also counted without it."}], "members": [{"member": "(001)-2×1 with rebonded SB steps, at a surface Si atom that is rebonded to a step", "r²SCAN+rVV10": -1.05, "CCSD(T) on a cluster": -0.86, "HSE06-D3(BJ)": -1.11, "rev-vdW-DF2": -0.97, "RPBE": -0.38, "ωB97M-V": -0.88}, {"member": "(001)-2×1 with unrebonded SB steps, at a surface Si atom at a step's edge", "r²SCAN+rVV10": -0.97, "HSE06-D3(BJ)": -1.09, "rev-vdW-DF2": -0.86, "RPBE": -0.29, "ωB97M-V": -0.76}, {"member": "(001)-2×1, at a surface Si atom", "r²SCAN+rVV10": -1.03, "CCSD(T) on a cluster": -0.87, "HSE06-D3(BJ)": -1.11, "rev-vdW-DF2": -0.95, "RPBE": -0.33, "ωB97M-V": -0.88}, {"member": "(110), at a surface Si atom", "r²SCAN+rVV10": -0.92, "CCSD(T) on a cluster": -0.69, "HSE06-D3(BJ)": -0.96, "rev-vdW-DF2": -0.82, "RPBE": -0.35, "ωB97M-V": -0.67}], "agreement": {"margin": 0.03, "all methods but CCSD(T) on a cluster and RPBE": {"on_each_member's_sign": {"agree": 4, "disagree": 0}, "on_each_pair's_order": {"agree": 3, "disagree": 0, "too_close_to_tell": 3}}, "all methods": {"on_each_member's_sign": {"agree": 4, "disagree": 0}, "on_each_pair's_order": {"agree": 0, "disagree": 1, "too_close_to_tell": 5}}, "HSE06-D3(BJ) against r²SCAN+rVV10": {"on_each_member's_sign": {"agree": 4, "disagree": 0}, "on_each_pair's_order": {"agree": 3, "disagree": 0, "too_close_to_tell": 3}, "mean_difference": -0.075, "mean_absolute_difference_as_percent_of_the_mean_size": 7.6, "mean_absolute_difference_in_changes_between_members_as_percent_of_their_mean_size": 57.8}, "rev-vdW-DF2 against r²SCAN+rVV10": {"on_each_member's_sign": {"agree": 4, "disagree": 0}, "on_each_pair's_order": {"agree": 5, "disagree": 0, "too_close_to_tell": 1}, "mean_difference": 0.0925, "mean_absolute_difference_as_percent_of_the_mean_size": 9.3, "mean_absolute_difference_in_changes_between_members_as_percent_of_their_mean_size": 24.4}, "ωB97M-V against r²SCAN+rVV10": {"on_each_member's_sign": {"agree": 4, "disagree": 0}, "on_each_pair's_order": {"agree": 5, "disagree": 0, "too_close_to_tell": 1}, "mean_difference": 0.195, "mean_absolute_difference_as_percent_of_the_mean_size": 19.6, "mean_absolute_difference_in_changes_between_members_as_percent_of_their_mean_size": 75.6}, "RPBE against r²SCAN+rVV10": {"on_each_member's_sign": {"agree": 4, "disagree": 0}, "on_each_pair's_order": {"agree": 2, "disagree": 1, "too_close_to_tell": 3}, "mean_difference": 0.655, "mean_absolute_difference_as_percent_of_the_mean_size": 66.0, "mean_absolute_difference_in_changes_between_members_as_percent_of_their_mean_size": 88.9}, "CCSD(T) on a cluster against r²SCAN+rVV10": {"on_each_member's_sign": {"agree": 3, "disagree": 0}, "on_each_pair's_order": {"agree": 2, "disagree": 0, "too_close_to_tell": 1}, "mean_difference": 0.193, "mean_absolute_difference_as_percent_of_the_mean_size": 19.3, "mean_absolute_difference_in_changes_between_members_as_percent_of_their_mean_size": 53.8}}}, {"quantity": "the reaction energy, in eV", "methods_and_checks": [{"for": ["(001)-2×1 with rebonded SB steps, at a surface Si atom that is rebonded to a step", "(001)-2×1, at a surface Si atom", "(110), at a surface Si atom"], "about": "Plane-wave PAW DFT on slabs in the DFT code, with no zero-point terms. A learned potential proposed the structures, r²SCAN+rVV10 converged them, and any other method is a single point on those. This sort of step hasn't been checked against measurements. Where 17 of our saddles' energies from the gas were set against experiments, mostly for small molecules on silicon and metals, r²SCAN+rVV10 was off by 0.38 eV on average (70% of their mean size), and too low in 16. On the same structures the error was 0.30 eV (55%) in rev-vdW-DF2, 0.28 eV (51%) in RPBE. RPBE has no dispersion term, so can put a state that dispersion binds, as it does a large adsorbed molecule, far too high. The methods' agreement is therefore also counted without it. A value “on a cluster” is a hybrid's on the slab, corrected to the named method on a cluster that is cut from it, and so isn't independent of that hybrid's."}, {"for": ["(001)-2×1 with unrebonded SB steps, at a surface Si atom at a step's edge"], "about": "Plane-wave PAW DFT on slabs in the DFT code, with no zero-point terms. A learned potential proposed the structures, r²SCAN+rVV10 converged them, and any other method is a single point on those. This sort of step hasn't been checked against measurements. Where 17 of our saddles' energies from the gas were set against experiments, mostly for small molecules on silicon and metals, r²SCAN+rVV10 was off by 0.38 eV on average (70% of their mean size), and too low in 16. On the same structures the error was 0.30 eV (55%) in rev-vdW-DF2, 0.28 eV (51%) in RPBE. RPBE has no dispersion term, so can put a state that dispersion binds, as it does a large adsorbed molecule, far too high. The methods' agreement is therefore also counted without it."}], "members": [{"member": "(001)-2×1 with rebonded SB steps, at a surface Si atom that is rebonded to a step", "r²SCAN+rVV10": -2.27, "CCSD(T) on a cluster": -2.09, "HSE06-D3(BJ)": -2.31, "rev-vdW-DF2": -1.99, "RPBE": -1.67, "ωB97M-V": -2.0}, {"member": "(001)-2×1 with unrebonded SB steps, at a surface Si atom at a step's edge", "r²SCAN+rVV10": -2.12, "HSE06-D3(BJ)": -2.19, "rev-vdW-DF2": -1.82, "RPBE": -1.35, "ωB97M-V": -1.89}, {"member": "(001)-2×1, at a surface Si atom", "r²SCAN+rVV10": -2.28, "CCSD(T) on a cluster": -2.1, "HSE06-D3(BJ)": -2.32, "rev-vdW-DF2": -2.0, "RPBE": -1.66, "ωB97M-V": -2.01}, {"member": "(110), at a surface Si atom", "r²SCAN+rVV10": -2.19, "CCSD(T) on a cluster": -2.03, "HSE06-D3(BJ)": -2.24, "rev-vdW-DF2": -1.9, "RPBE": -1.48, "ωB97M-V": -1.94}], "agreement": {"margin": 0.03, "all methods but CCSD(T) on a cluster and RPBE": {"on_each_member's_sign": {"agree": 4, "disagree": 0}, "on_each_pair's_order": {"agree": 5, "disagree": 0, "too_close_to_tell": 1}}, "all methods": {"on_each_member's_sign": {"agree": 4, "disagree": 0}, "on_each_pair's_order": {"agree": 5, "disagree": 0, "too_close_to_tell": 1}}, "HSE06-D3(BJ) against r²SCAN+rVV10": {"on_each_member's_sign": {"agree": 4, "disagree": 0}, "on_each_pair's_order": {"agree": 5, "disagree": 0, "too_close_to_tell": 1}, "mean_difference": -0.05, "mean_absolute_difference_as_percent_of_the_mean_size": 2.3, "mean_absolute_difference_in_changes_between_members_as_percent_of_their_mean_size": 17.9}, "rev-vdW-DF2 against r²SCAN+rVV10": {"on_each_member's_sign": {"agree": 4, "disagree": 0}, "on_each_pair's_order": {"agree": 5, "disagree": 0, "too_close_to_tell": 1}, "mean_difference": 0.287, "mean_absolute_difference_as_percent_of_the_mean_size": 13.0, "mean_absolute_difference_in_changes_between_members_as_percent_of_their_mean_size": 12.5}, "ωB97M-V against r²SCAN+rVV10": {"on_each_member's_sign": {"agree": 4, "disagree": 0}, "on_each_pair's_order": {"agree": 5, "disagree": 0, "too_close_to_tell": 1}, "mean_difference": 0.255, "mean_absolute_difference_as_percent_of_the_mean_size": 11.5, "mean_absolute_difference_in_changes_between_members_as_percent_of_their_mean_size": 25.0}, "RPBE against r²SCAN+rVV10": {"on_each_member's_sign": {"agree": 4, "disagree": 0}, "on_each_pair's_order": {"agree": 5, "disagree": 0, "too_close_to_tell": 1}, "mean_difference": 0.675, "mean_absolute_difference_as_percent_of_the_mean_size": 30.5, "mean_absolute_difference_in_changes_between_members_as_percent_of_their_mean_size": 107.1}, "CCSD(T) on a cluster against r²SCAN+rVV10": {"on_each_member's_sign": {"agree": 3, "disagree": 0}, "on_each_pair's_order": {"agree": 2, "disagree": 0, "too_close_to_tell": 1}, "mean_difference": 0.173, "mean_absolute_difference_as_percent_of_the_mean_size": 7.7, "mean_absolute_difference_in_changes_between_members_as_percent_of_their_mean_size": 22.2}}}]}